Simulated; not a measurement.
{"formula": "VFe2Pd9", "space_group": "P4/mmm", "property": "orbital make-up of the electronic states", "method": {"name": "r²SCAN, with Löwdin's projections of the states", "program": "our DFT code", "known_error": "In our tests on 61 crystals, our DFT code and VASP agreed within 0.05 eV on a centre and 1 point on a share nine times in ten, but another choice of orbitals often changes a share by 10 to 60% of itself, and typically moves a centre by 0.1 eV, or by 0.3 for an early metal's d and 0.7 for a metal's p."}, "notes": ["Our DFT code projects the states on free atoms' orbitals, made orthogonal by Löwdin's method, and our own script averages over energy, so counts and shares are approximate.", "A shell's centre is the mean energy of the middle 80% of its filled states, over all its element's atoms, and its marks are the means around their 10% and 90% points. Its count includes its share of the bonds, so a formally empty shell has one too.", "Energies are from the Fermi level, and states are counted down to −12 eV, or −17 for V 3d. A shell may have gaps between its marks, so its centre is a mean and needn't be a level. Weight in a distant band can pull a mark far out, and the centre too.", "Densities of states are of both spins, and are converged to about 5%, except beside narrow peaks and in dips. Those at the Fermi level are averaged over about 0.1 eV, so beside a steep edge they take in its tail.", "The rest of the states lies in shells that aren't named, such as most elements' outer s, or in no orbital, as between the atoms. Most metals' empty p shells aren't projected on, so their neighbours' counts and shares take in part of that weight.", "The remaining notes are on the crystal's structure and ground state.", "r²SCAN puts the magnetic metals Cr, Fe and Co too low in energy beside many of their compounds, so one that has been made can seem unstable, most of all where that element is among its competing phases.", "r²SCAN can give a metal moments that are too large, or that the real one lacks, and can choose the wrong order."], "values": {"filled_shells": {"V 3d": {"electrons_per_atom": 3.6, "centre_eV": -1.9, "lower_mark_eV": -4.7, "upper_mark_eV": -0.2}, "Fe 3d": {"electrons_per_atom": 6.3, "centre_eV": -4.13, "lower_mark_eV": -5.6, "upper_mark_eV": -1.3}, "Pd 4d": {"electrons_per_atom": 9.3, "centre_eV": -2.98, "lower_mark_eV": -5.0, "upper_mark_eV": -1.0}}, "states_at_the_fermi_level_per_eV_per_atom": 0.59, "mean_states_per_eV_per_atom_in_ranges_from_the_fermi_level": {"−1.5 to 0 eV": 1.09, "−0.3 to 0 eV": 0.95, "0 to 0.3 eV": 0.52, "0 to 1.5 eV": 0.83}, "shares_at_the_fermi_level_percent": {"Pd 4d": 59, "V 3d": 20, "Fe 3d": 9, "the rest": 13}, "states_at_the_fermi_level_per_eV_per_atom_of_its_element": {"V 3d": 1.4, "Fe 3d": 0.3, "Pd 4d": 0.46}}, "structure": {"cell": {"a": 3.855, "c": 11.655}, "sites": [["V", "1a", 0, 0, 0], ["Fe", "2g", 0, 0, 0.3348], ["Pd", "1c", 0.5, 0.5, 0], ["Pd", "2e", 0, 0.5, 0.5], ["Pd", "2h", 0.5, 0.5, 0.3332], ["Pd", "4i", 0, 0.5, 0.1666]], "relaxed_in": "r²SCAN", "starting_structure": "a calculated one from the Alexandria database"}, "ground_state": {"method": "r²SCAN", "program": "our DFT code", "energy_above_hull_meV_per_atom": 8, "magnetic_order": "ferromagnetic"}, "notes_on_the_results": {"notes": ["Within 1.5 eV of the Fermi level the density of states, per eV and atom and averaged over about 0.1 eV, is highest (1.67) at the lower end of that range. Within 1.5 eV of the Fermi level it is lowest (0.51) at +1.45 eV."]}, "run_times": {"this_property": ["Our DFT code, r²SCAN single point with density of states (12 atoms, 243 k-points, 1,734-point k-mesh for the density of states, spin-polarised): 51 s on 16 vCPUs (AMD EPYC)."]}}